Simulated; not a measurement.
{"formula": "BaLaAg2Sb2", "space_group": "P-3m1", "property": "relaxed structure and formation energy", "method": {"name": "r²SCAN+rVV10", "program": "dft"}, "notes": ["A learned potential took the relaxation's first steps, and DFT finished it. No distortion of lower symmetry was looked for, except any that an order of spins or orbitals brings, so the crystal may be unstable against one.", "The values with spin–orbit coupling rest on a further run, with no atom moved. All the others leave it out.", "The hull is built from a list of measured and predicted phases of these elements, in the same method. Most of those were relaxed by a learned potential and then loosely by DFT, which in a few left the potential's cell as it was.", "In our tests the cohesive energies of 22 transition metals missed by 0.4 eV per atom on average, and a compound carries its elements' errors in proportion.", "The states at the Fermi level are averaged over about 0.1 eV.", "Our list of phases has no other structure of this formula, so none was compared."], "values": {"formation_energy_eV_per_atom": -0.884, "energy_above_hull_meV_per_atom": 85, "cohesive_energy_eV_per_atom": 3.95, "band_gap_eV": 0.0, "states_at_fermi_level_per_eV_per_atom": 0.49, "unenhanced_sommerfeld_coefficient_mJ_per_K2_per_mol_of_atoms": 1.15, "density_g_per_cm3": 7.04, "volume_Å3_per_atom": 28.93, "magnetic_order": "none", "formation_energy_with_spin_orbit_eV_per_atom": -0.885, "band_gap_with_spin_orbit_eV": 0.0, "states_at_fermi_level_with_spin_orbit_per_eV_per_atom": 0.48, "dimensions_of_bonding": 3, "is_polar": false, "nearest_neighbours_Å": {"Ag–Sb": 2.76, "La–Ag": 3.31, "Ba–Sb": 3.59}, "neighbours": {"Ba": "6 Sb at 3.59 Å and 6 Ag at 3.77 Å", "La": "6 Ag at 3.31 Å and 6 Sb at 3.46 Å", "Ag": "3 Sb at 2.76 Å, 3 La at 3.31 Å and 3 Ba at 3.77 Å", "Sb": "3 Ag at 2.76 Å, 3 La at 3.46 Å and 3 Ba at 3.59 Å"}, "lowest_mixture_of_other_formulas": [{"formula": "BaAgSb", "space_group": "P6_3/mmc", "share_of_atoms": 0.5, "formation_energy_eV_per_atom": -0.925, "structure_is_from": "the Materials Project"}, {"formula": "LaSb", "space_group": "Fm-3m", "share_of_atoms": 0.333, "formation_energy_eV_per_atom": -1.52, "structure_is_from": "the Materials Project"}, {"formula": "Ag", "share_of_atoms": 0.167}], "energy_above_that_mixture_meV_per_atom": 85}, "structure": {"cell": {"a": 4.753, "c": 8.871}, "sites": [["Ba", "1a", 0, 0, 0], ["La", "1b", 0, 0, 0.5], ["Ag", "2d", "1/3", "2/3", 0.2913], ["Sb", "2d", "1/3", "2/3", 0.7384]], "relaxed_in": "r²SCAN+rVV10", "before_relaxation": {"source": "a calculated one from the Alexandria database", "space_group": "P-3m1", "cell": {"a": 4.815, "c": 8.906}, "sites": [["Ba", "1a", 0, 0, 0], ["La", "1b", 0, 0, 0.5], ["Ag", "2d", "1/3", "2/3", 0.2936], ["Sb", "2d", "1/3", "2/3", 0.736]]}}, "notes_on_the_results": {"notes": ["The formation energy is relative to bcc Ba, double hcp La, fcc Ag and rhombohedral Sb.", "No lower state came from starting with parallel or opposed spins."], "on_the_method": {"known_error": "On compounds with a large volume per atom in our tests, it missed measured formation enthalpies by 0.06 eV per atom and volumes by 1.7% on average. Its competing phases and elements may have used any of our builds. Put on one zero, their energies agreed within 0.13 meV per atom in nine of ten, but about one magnetic run in fifty ended in another state."}}, "run_times": {"relaxation_and_ground_state": ["The learned potential PET-MAD, first guess at the structure, which DFT may not use (6 atoms): 12 s on 4 vCPUs (AMD EPYC).", "r²SCAN+rVV10 single point, 7 runs (6 atoms): from 9 s (243 k-points, light settings) to 18 s (576 k-points) on 4 vCPUs (AMD EPYC), summing to 95 s.", "r²SCAN+rVV10 single point, 3 runs (12 atoms, 128 k-points, spin-polarised, light settings): 9 to 17 s each on 16 vCPUs (AMD EPYC), summing to 40 s.", "r²SCAN+rVV10 relaxation (6 atoms, 243 k-points, 5 steps): 8 s on 16 vCPUs (AMD EPYC).", "r²SCAN+rVV10 single point with band energies (6 atoms, 320 k-points, bands at 161 k-points): 9 s on 16 vCPUs (AMD EPYC).", "r²SCAN+rVV10 single point with density of states (6 atoms, 144 k-points, 1,152-point k-mesh for the density of states): 16 s on 4 vCPUs (AMD EPYC).", "r²SCAN+rVV10+SOC single point with density of states (6 atoms, 144 k-points, 1,152-point k-mesh for the density of states): 19 s on 16 vCPUs (AMD EPYC).", "Together these used 28 vCPU-minutes."]}}